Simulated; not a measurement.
{"formula": "HfZrRhCu", "space_group": "Amm2", "property": "orbital make-up of the electronic states", "method": {"name": "r²SCAN, with Löwdin's projections of the states", "program": "our DFT code", "known_error": "In our tests on 61 crystals, our DFT code and VASP agreed within 0.05 eV on a centre and 1 point on a share nine times in ten, but another choice of orbitals often changes a share by 10 to 60% of itself, and typically moves a centre by 0.1 eV, or by 0.3 for an early metal's d and 0.7 for a metal's p."}, "notes": ["Our DFT code projects the states on free atoms' orbitals, made orthogonal by Löwdin's method, and our own script averages over energy, so counts and shares are approximate.", "A shell's centre is the mean energy of the middle 80% of its filled states, over all its element's atoms, and its marks are the means around their 10% and 90% points. Its count includes its share of the bonds, so a formally empty shell has one too.", "Energies are from the Fermi level, and states are counted down to −12 eV, or −17 for Hf 5d and Zr 4d. A shell may have gaps between its marks, so its centre is a mean and needn't be a level. Weight in a distant band can pull a mark far out, and the centre too.", "Densities of states are of both spins, and are converged to about 5%, except beside narrow peaks and in dips. Those at the Fermi level are averaged over about 0.1 eV, so beside a steep edge they take in its tail.", "The rest of the states lies in shells that aren't named, such as most elements' outer s, or in no orbital, as between the atoms. Most metals' empty p shells aren't projected on, so their neighbours' counts and shares take in part of that weight.", "These states are calculated without spin–orbit coupling, which would split Hf 5d."], "structure": {"cell": {"a": 4.255, "b": 3.262, "c": 10.146}, "sites": [["Hf", "2a", 0, 0, 0], ["Zr", "2b", 0.5, 0, 0.2865], ["Rh", "2b", 0.5, 0, 0.5547], ["Cu", "2a", 0, 0, 0.7255]], "relaxed_in": "r²SCAN", "starting_structure": "a calculated one from the Alexandria database"}, "values": {"filled_shells": {"Hf 5d": {"electrons_per_atom": 3.0, "centre_eV": -2.46, "lower_mark_eV": -4.7, "upper_mark_eV": -0.4}, "Zr 4d": {"electrons_per_atom": 3.1, "centre_eV": -2.29, "lower_mark_eV": -4.7, "upper_mark_eV": -0.3}, "Rh 4d": {"electrons_per_atom": 8.3, "centre_eV": -3.2, "lower_mark_eV": -4.6, "upper_mark_eV": -1.9}, "Cu 3d": {"electrons_per_atom": 9.6, "centre_eV": -3.73, "lower_mark_eV": -4.4, "upper_mark_eV": -2.7}}, "states_at_the_fermi_level_per_eV_per_atom": 0.82, "mean_states_per_eV_per_atom_in_ranges_from_the_fermi_level": {"−1.5 to 0 eV": 0.65, "−0.3 to 0 eV": 0.67, "0 to 0.3 eV": 0.89, "0 to 1.5 eV": 0.83}, "shares_at_the_fermi_level_percent": {"Zr 4d": 39, "Hf 5d": 26, "Rh 4d": 11, "Cu 3d": 5, "the rest": 20}, "states_at_the_fermi_level_per_eV_per_atom_of_its_element": {"Hf 5d": 0.86, "Zr 4d": 1.28, "Rh 4d": 0.36, "Cu 3d": 0.15}}, "ground_state": {"method": "r²SCAN", "program": "our DFT code", "energy_above_hull_meV_per_atom": 34, "magnetic_order": "none"}, "notes_on_the_results": {"notes": ["Within 1.5 eV of the Fermi level the density of states, per eV and atom and averaged over about 0.1 eV, is highest (1.02) at +1.15 eV. Within 1.5 eV of the Fermi level it is lowest (0.36) at the lower end of that range."]}, "run_times": {"this_property": ["Our DFT code, r²SCAN single point with density of states (4 atoms, 968 k-points, 7,056-point k-mesh for the density of states): 36 s on 16 vCPUs (AMD EPYC)."]}}